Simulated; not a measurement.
{"formula": "DyMgPd", "space_group": "P-62m", "property": "orbital make-up of the electronic states", "method": {"name": "r²SCAN, with Löwdin's projections of the states", "program": "our DFT code", "known_error": "In our tests on 61 crystals, our DFT code and VASP agreed within 0.05 eV on a centre and 1 point on a share nine times in ten, but another choice of orbitals often changes a share by 10 to 60% of itself, and typically moves a centre by 0.1 eV, or by 0.3 for an early metal's d and 0.7 for a metal's p."}, "notes": ["Our DFT code projects the states on free atoms' orbitals, made orthogonal by Löwdin's method, and our own script averages over energy, so counts and shares are approximate.", "A shell's centre is the mean energy of the middle 80% of its filled states, over all its element's atoms, and its marks are the means around their 10% and 90% points. Its count includes its share of the bonds, so a formally empty shell has one too.", "Energies are from the Fermi level, and states are counted down to −12 eV, or −17 for Dy 5d. A shell may have gaps between its marks, so its centre is a mean and needn't be a level. Weight in a distant band can pull a mark far out, and the centre too.", "Densities of states are of both spins, and are converged to about 5%, except beside narrow peaks and in dips. Those at the Fermi level are averaged over about 0.1 eV, so beside a steep edge they take in its tail.", "The rest of the states lies in shells that aren't named, such as most elements' outer s, or in no orbital, as between the atoms. Most metals' empty p shells aren't projected on, so their neighbours' counts and shares take in part of that weight.", "The d shell of Dy is wide enough to take in part of the neighbours' states, so its weight in the filled states and at the Fermi level can be too high.", "The remaining notes are on the crystal's structure and ground state.", "Dy is calculated as trivalent, with its 4f electrons held in the core, so their moment and levels are left out. Its PAW file is pslibrary's, regenerated with an added f projector that was set by agreement with VASP."], "values": {"filled_shells": {"Dy 5d": {"electrons_per_atom": 2.2, "centre_eV": -2.11, "lower_mark_eV": -4.2, "upper_mark_eV": -0.2}, "Pd 4d": {"electrons_per_atom": 9.4, "centre_eV": -3.51, "lower_mark_eV": -4.1, "upper_mark_eV": -2.9}}, "states_at_the_fermi_level_per_eV_per_atom": 0.8, "mean_states_per_eV_per_atom_in_ranges_from_the_fermi_level": {"−1.5 to 0 eV": 0.43, "−0.3 to 0 eV": 0.61, "0 to 0.3 eV": 0.79, "0 to 1.5 eV": 0.67}, "shares_at_the_fermi_level_percent": {"Dy 5d": 57, "Pd 4d": 6, "the rest": 37}, "states_at_the_fermi_level_per_eV_per_atom_of_its_element": {"Dy 5d": 1.37, "Pd 4d": 0.15}}, "structure": {"cell": {"a": 7.433, "c": 4.024}, "sites": [["Dy", "3f", 0.413, 0, 0], ["Mg", "3g", 0.7565, 0, 0.5], ["Pd", "1a", 0, 0, 0], ["Pd", "2d", "1/3", "2/3", 0.5]], "relaxed_in": "r²SCAN", "starting_structure": "a calculated one from the Materials Project"}, "ground_state": {"method": "r²SCAN", "program": "our DFT code", "energy_above_hull_meV_per_atom": 0, "magnetic_order_without_4f_moments": "none"}, "notes_on_the_results": {"notes": ["Within 1.5 eV of the Fermi level the density of states, per eV and atom and averaged over about 0.1 eV, is highest (0.90) at +0.65 eV. Within 1.5 eV of the Fermi level it is lowest (0.23) at −0.90 eV."]}, "run_times": {"this_property": ["Our DFT code, r²SCAN single point with density of states (9 atoms, 324 k-points, 1,600-point k-mesh for the density of states): 21 s on 16 vCPUs (AMD EPYC)."]}}